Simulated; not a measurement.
{"material": "amorphous In₆₃Ge₂₄Zn₁₃ oxide", "family": "amorphous oxide semiconductors", "design": {"base": "In", "second": "Zn", "second_percent": 13, "third": "Ge", "third_percent": 24, "fourth": null, "fourth_percent": 0}, "nominal_atomic_percent": {"Ge": 9.39, "In": 24.66, "O": 60.86, "Zn": 5.09}, "method": "One cell of this glass, which learned potentials quenched from the melt and DFT then relaxed. One cell's values scatter about the glass's. Springs kept the hot anions from pairing. So fast a quench leaves more disorder than a real glass has, and the composition may really crystallise or unmix. VASP then calculated the cells in r²SCAN+rVV10 at one k-point, without spin. A cell counts as relaxed if no force is over 0.15 eV/Å. A learned potential proposes how the ions follow a strain or a field, and directions in which it slides are pinned. That can leave one cell's modulus a fifth too high. The moduli are Voigt's averages, an upper bound. Neighbours are counted within 1.32 times the cation's usual distance to its three nearest anions, and their means are over the cations. The mean bond length averages each kind of bond's median. The formation energy is from the elements' crystals and molecules, whose runs had their own cutoff and k-meshes, with no correction. The electrons' responses are plain r²SCAN's. The spectrum is of independent electrons on a finer mesh, with the empty bands raised by HSE06's shift. Tauc's line is fitted where α is 30,000 to 200,000 per cm, and no gap is given where it ends well below the cells' lowest transitions. The index is at 633 nm, from ε∞ in a finite field, with that spectrum's dispersion.", "check_against_measurements": {"summary": "Against measurements on dense films and bulk glasses of oxides and oxynitrides, this method's mean error, and its root-mean-square error in a change, were: density 1% low and 5% (45 cases); Young's modulus 18% low and 21% (29 cases); index 1% high and 3% (34 cases); dielectric constant κ 3% low and 37% (76 cases); Tauc gap 13% low and 23% (31 cases, and 1 with no value). Over amorphous materials of all sorts, they were 1% high and 2% for 50 bond lengths, and 1% high and 13% for 53 coordination numbers. No formation energy or thermal conductivity was compared.", "properties": {"density": {"bar": "met", "least_change_taken_as_resolved": "12%"}, "Young's modulus": {"bar": "missed, with an error in a change of 21% (23% among films), against a bar of 11% and 64% for predicting no change", "least_change_taken_as_resolved": "26%"}, "refractive index": {"bar": "missed, with an error in a change of 4.1% among films, against a bar of 3.5% and 19% for predicting no change", "least_change_taken_as_resolved": "7%"}, "dielectric constant κ": {"bar": "missed, with an error in a change of 37% (45% among films), against a bar of 15% and 90% for predicting no change", "least_change_taken_as_resolved": "57%"}, "mean bond length": {"bar": "missed, with an error in a change of 2.7% among films, against a bar of 2% and 22% for predicting no change", "least_change_taken_as_resolved": "4%"}, "mean coordination number": {"bar": "missed, with an error in a change of 13% (15% among films), against a bar of 10% and 69% for predicting no change", "least_change_taken_as_resolved": "17%"}}}, "atoms_in_the_cell": {"Ge": 9, "In": 24, "O": 59, "Zn": 5}, "density_g_per_cm3": 6.252, "youngs_modulus_gpa": 106.67, "mean_coordination": 5.316, "mean_bond_length_angstrom": 2.073, "formation_energy_ev_per_atom": -1.77, "bulk_modulus_gpa": 96.955, "shear_modulus_gpa": 40.509, "failures": [], "structure_from_the_learned_potential": {"cubic_cell_side_angstrom": 10.771, "positions_angstrom": {"Ge": [[3.738, 4.816, 10.278], [6.153, 7.653, 8.062], [0.642, 2.357, 9.879], [10.379, 1.802, 2.319], [2.827, 8.804, 2.145], [8.563, 10.229, 2.686], [0.277, 8.027, 7.471], [9.098, 4.267, 4.311], [4.745, 1.767, 9.656]], "In": [[10.726, 8.2, 4.416], [7.032, 3.569, 2.215], [1.217, 2.945, 4.833], [2.262, 6.099, 4.361], [9.537, 2.608, 7.525], [5.375, 0.054, 1.865], [7.445, 1.281, 4.913], [7.085, 10.658, 7.936], [1.263, 5.106, 7.874], [0.073, 9.964, 10.485], [9.226, 6.782, 2.063], [5.312, 6.874, 2.036], [8.057, 1.202, 10.739], [1.057, 6.899, 10.649], [2.356, 0.014, 4.36], [1.911, 0.447, 7.898], [4.225, 3.264, 3.631], [4.082, 9.125, 9.961], [6.121, 5.702, 4.918], [9.369, 4.286, 10.375], [3.314, 8.127, 6.86], [7.9, 8.623, 10.496], [5.752, 9.222, 4.974], [8.348, 5.858, 7.268]], "O": [[8.586, 2.081, 1.809], [3.526, 10.384, 2.662], [6.193, 9.177, 9.291], [8.401, 5.072, 2.815], [10.088, 3.564, 5.735], [6.813, 10.439, 3.608], [9.243, 0.461, 4.029], [9.068, 8.595, 3.109], [3.818, 1.762, 8.17], [2.368, 4.207, 3.336], [0.387, 9.53, 8.395], [7.428, 10.259, 1.213], [3.323, 4.768, 8.573], [8.692, 10.339, 9.534], [7.545, 6.969, 9.04], [3.25, 9.74, 8.206], [9.607, 2.173, 9.725], [1.011, 1.408, 3.342], [4.978, 5.921, 0.057], [0.233, 6.336, 3.614], [6.727, 8.805, 6.807], [8.589, 4.198, 8.399], [1.411, 7.738, 6.068], [6.263, 6.125, 7.022], [3.24, 7.183, 2.749], [1.066, 0.424, 5.97], [0.473, 2.7, 0.937], [3.78, 9.512, 5.365], [8.313, 5.618, 5.243], [6.502, 1.545, 9.288], [10.458, 5.577, 0.855], [4.336, 3.178, 10.646], [5.966, 0.625, 6.201], [5.482, 4.91, 2.976], [2.386, 5.336, 0.5], [6.147, 7.519, 3.873], [9.807, 8.723, 6.213], [1.607, 7.127, 8.635], [4.645, 8.721, 1.176], [10.246, 6.445, 7.703], [1.976, 4.591, 6.031], [7.65, 3.182, 4.323], [9.991, 8.117, 0.217], [5.562, 2.058, 2.554], [8.614, 0.922, 6.77], [5.09, 3.795, 5.597], [1.414, 0.768, 10.049], [0.611, 4.164, 9.6], [4.488, 0.391, 10.71], [7.418, 3.994, 0.196], [2.051, 8.737, 0.479], [10.408, 3.487, 3.249], [7.334, 7.077, 1.041], [0.815, 2.267, 8.004], [3.947, 6.474, 5.611], [3.199, 1.916, 4.944], [10.029, 0.076, 1.556], [4.471, 7.434, 8.504], [1.419, 9.149, 3.288]], "Zn": [[4.563, 1.964, 6.378], [10.027, 10.63, 5.936], [4.041, 4.895, 6.801], [1.1, 4.411, 1.825], [6.816, 5.703, 10.401]]}}, "structure_relaxed_by_dft": {"cubic_cell_side_angstrom": 10.752, "positions_angstrom": {"Ge": [[3.727, 4.808, 10.269], [6.132, 7.629, 8.052], [0.654, 2.366, 9.866], [10.361, 1.792, 2.324], [2.82, 8.779, 2.142], [8.545, 10.219, 2.673], [0.276, 8.027, 7.468], [9.106, 4.298, 4.303], [4.731, 1.763, 9.643]], "In": [[10.695, 8.161, 4.417], [7.026, 3.562, 2.218], [1.221, 2.914, 4.852], [2.265, 6.072, 4.362], [9.522, 2.605, 7.512], [5.369, 0.041, 1.863], [7.415, 1.303, 4.889], [7.079, 10.632, 7.909], [1.255, 5.1, 7.845], [0.108, 9.944, 10.484], [9.194, 6.784, 2.043], [5.3, 6.855, 2.031], [8.038, 1.208, 10.704], [1.046, 6.871, 10.618], [2.345, 0.006, 4.349], [1.917, 0.46, 7.881], [4.216, 3.251, 3.624], [4.063, 9.094, 9.942], [6.116, 5.683, 4.908], [9.348, 4.278, 10.36], [3.304, 8.102, 6.851], [7.884, 8.616, 10.465], [5.737, 9.206, 4.965], [8.333, 5.855, 7.255]], "O": [[8.561, 2.068, 1.807], [3.517, 10.365, 2.66], [6.168, 9.161, 9.266], [8.389, 5.07, 2.797], [10.082, 3.596, 5.746], [6.818, 10.413, 3.599], [9.237, 0.497, 4.004], [9.053, 8.584, 3.11], [3.807, 1.767, 8.152], [2.363, 4.187, 3.339], [0.401, 9.535, 8.391], [7.413, 10.241, 1.194], [3.307, 4.746, 8.564], [8.669, 10.326, 9.488], [7.541, 6.957, 9.024], [3.259, 9.731, 8.177], [9.596, 2.168, 9.701], [1.034, 1.398, 3.322], [4.973, 5.915, 0.058], [0.216, 6.284, 3.63], [6.725, 8.765, 6.785], [8.565, 4.196, 8.385], [1.402, 7.715, 6.053], [6.236, 6.084, 7.024], [3.228, 7.156, 2.751], [1.057, 0.474, 5.953], [0.459, 2.705, 0.935], [3.757, 9.481, 5.346], [8.313, 5.658, 5.227], [6.486, 1.548, 9.256], [10.431, 5.568, 0.86], [4.327, 3.169, 10.647], [5.95, 0.597, 6.178], [5.466, 4.893, 2.963], [2.381, 5.335, 0.515], [6.126, 7.503, 3.866], [9.79, 8.726, 6.211], [1.622, 7.127, 8.614], [4.634, 8.7, 1.174], [10.222, 6.444, 7.712], [1.987, 4.574, 6.021], [7.645, 3.212, 4.335], [9.97, 8.103, 0.207], [5.572, 2.032, 2.583], [8.585, 0.937, 6.74], [5.094, 3.777, 5.585], [1.436, 0.777, 10.038], [0.605, 4.183, 9.58], [4.474, 0.382, 10.694], [7.398, 3.965, 0.191], [2.037, 8.721, 0.471], [10.391, 3.465, 3.259], [7.31, 7.072, 1.032], [0.824, 2.278, 7.989], [3.951, 6.457, 5.603], [3.206, 1.898, 4.937], [10.012, 0.073, 1.541], [4.445, 7.402, 8.503], [1.4, 9.117, 3.277]], "Zn": [[4.564, 1.959, 6.366], [10.002, 10.634, 5.892], [4.058, 4.883, 6.807], [1.084, 4.411, 1.847], [6.807, 5.681, 10.372]]}}, "run_times": ["melt and quench on the learned potential PET-MAD-S 1.6 (with VASP's single points, to correct its pressure), 6 runs (97 to 100 atoms): 1,721 to 3,257 s each on 16 vCPUs (AMD EPYC, Intel Xeon).", "r²SCAN+rVV10 relaxation in VASP, 6 runs (97 to 100 atoms): 688 to 1,221 s each on 16 vCPUs (AMD EPYC, Intel Xeon).", "r²SCAN response to a field in VASP, 4 runs (97 to 100 atoms): 1,080 to 2,989 s each on 16 vCPUs (AMD EPYC, Intel Xeon).", "r²SCAN+rVV10 force constants in VASP, 4 runs (97 to 100 atoms): 1,698 to 2,812 s each on 16 vCPUs (AMD EPYC, Intel Xeon).", "r²SCAN+rVV10 elastic constants in VASP, 6 runs (97 to 100 atoms): 2,692 to 4,224 s each on 16 vCPUs (AMD EPYC).", "HSE06 levels in VASP, 4 runs (97 to 100 atoms): 235 to 473 s each on 16 vCPUs (AMD EPYC, Intel Xeon).", "r²SCAN optical spectrum in VASP, 4 runs (97 to 100 atoms): 980 to 2,216 s each on 16 vCPUs (AMD EPYC, Intel Xeon)."]}